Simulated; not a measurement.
{"formula": "Ba2AuZn3Ga4", "space_group": "P-4m2", "property": "plasma frequency and Fermi velocity", "method": {"name": "r²SCAN", "program": "The DFT code and BoltzTraP2 26.3.1", "known_error": "In our tests on 28 metals, its plasma frequencies missed the measured ones by 13% in the median and were mostly too high, most of all in the magnets Fe and FeSn, at 1.7 and 2.6 times the measured."}, "notes": ["BoltzTraP2 interpolated the bands from 594 irreducible k-points. The sums over the Fermi surface are at 300 K, without spin–orbit coupling. The plasma frequency is Drude's, unscreened. All electrons are taken to have one mean free path λ, which isn't calculated. Correlations that make electrons heavier are left out."], "values": {"plasma_frequency_eV": 4.74, "rms_fermi_velocity_1e5_m_per_s": 6.28, "resistivity_times_mean_free_path_1e-16_ohm_m2": 14.5, "lowest_plasma_frequency_eV": 3.65, "highest_plasma_frequency_eV": 5.21, "resistivity_times_mean_free_path_along_best_axis_1e-16_ohm_m2": 11.8, "resistivity_times_mean_free_path_along_worst_axis_1e-16_ohm_m2": 26.1}, "structure": {"cell": {"a": 4.536, "c": 10.799}, "sites": [["Ba", "2g", 0, 0.5, 0.2495], ["Au", "1a", 0, 0, 0], ["Zn", "1b", 0.5, 0.5, 0], ["Zn", "2g", 0, 0.5, 0.6264], ["Ga", "1c", 0.5, 0.5, 0.5], ["Ga", "1d", 0, 0, 0.5], ["Ga", "2g", 0, 0.5, 0.8758]], "relaxed_in": "r²SCAN", "starting_structure": "a calculated one from the Alexandria database"}, "ground_state": {"method": "r²SCAN", "program": "dft", "energy_above_hull_meV_per_atom": 61, "magnetic_order": "none"}, "notes_on_the_results": {"notes": ["The plasma frequency is 5.21 eV in the ab plane and 3.65 along c, with a root mean square of 4.74. On their own k-mesh, these sums have 0.49 states per eV and atom at the Fermi level.", "The resistivity times λ is 11.8 × 10⁻¹⁶ Ω m² in the ab plane and 26.1 along c, with a harmonic mean of 14.5."]}, "run_times": {"this_property": ["r²SCAN single point with band energies (10 atoms, 196 k-points, bands at 42 k-points): 22 s on 4 vCPUs (AMD EPYC).", "r²SCAN single point with band energies, 6 runs (10 atoms, 196 k-points): from 16 s (bands at 105 k-points) to 39 s (bands at 320 k-points) on 16 vCPUs (AMD EPYC), summing to 2.9 min.", "BoltzTraP2, band interpolation and Boltzmann transport, 4 runs (10 atoms, 6 bands): from 13 s (42 irreducible k-points) to 18 s (594 irreducible k-points) on 4 vCPUs (AMD EPYC), summing to 59 s.", "Together these used 52 vCPU-minutes."]}}